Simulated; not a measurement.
{"formula": "LaB2O4Cl", "space_group": "P-1", "property": "relaxed structure and formation energy", "method": {"name": "r²SCAN", "program": "dft", "known_error": "On oxides and halides in our tests, it missed measured formation enthalpies by 0.07 eV per atom and volumes by 1% on average. Its competing phases and elements may have used any of our builds. Put on one zero, their energies agreed within 0.13 meV per atom in nine of ten, but about one magnetic run in fifty ended in another state."}, "notes": ["A learned potential took the relaxation's first steps, and DFT finished it. No distortion of lower symmetry was looked for, except any that an order of spins or orbitals brings, so the crystal may be unstable against one.", "The hull is built from a list of measured and predicted phases of these elements, in the same method. Most of those were relaxed by a learned potential and then loosely by DFT, which in a few left the potential's cell as it was.", "A label such as B1 counts that element's sites, in the structure's order.", "Our list of phases has no other structure of this formula, so none was compared.", "The gap in r²SCAN is typically 20 to 30% too narrow, by our tests."], "values": {"formation_energy_eV_per_atom": -2.958, "energy_above_hull_meV_per_atom": 0, "cohesive_energy_eV_per_atom": 6.58, "band_gap_eV": 4.97, "gap_is_direct": true, "least_direct_gap_eV": 4.97, "density_g_per_cm3": 3.98, "volume_Å3_per_atom": 13.57, "magnetic_order": "none", "dimensions_of_bonding": 3, "is_polar": false, "nearest_neighbours_Å": {"B–O": 1.32, "La–O": 2.41, "B–Cl": 2.86}, "neighbours": {"La": "7 O at 2.41 to 2.86 Å and 3 Cl (1 at 2.99, 1 at 3.01 and 1 at 3.19 Å)", "B1": "3 O (1 at 1.34, 1 at 1.38 and 1 at 1.40 Å) and 1 Cl at 2.86 Å", "B2": "3 O (1 at 1.32 and 2 at 1.39 Å)", "O1 and O4": "2 B at 1.38 to 1.40 Å (127 to 130° apart) and 1 La at 2.68 to 2.73 Å", "O2": "1 B at 1.34 Å and 3 La (1 at 2.49, 1 at 2.66 and 1 at 2.86 Å)", "O3": "1 B at 1.32 Å and 2 La at 2.41 and 2.55 Å", "Cl": "1 B at 2.86 Å and 3 La (1 at 2.99, 1 at 3.01 and 1 at 3.19 Å)"}, "shortest_distances_of_other_pairs_Å": {"La–B": 3.09}, "lowest_mixture_of_other_formulas": [{"formula": "La4B14O27", "space_group": "C2/c", "share_of_atoms": 0.75, "formation_energy_eV_per_atom": -2.945, "structure_is_from": "the Materials Project"}, {"formula": "LaCl3", "space_group": "P6_3/m", "share_of_atoms": 0.133, "formation_energy_eV_per_atom": -2.794, "structure_is_from": "the Materials Project"}, {"formula": "La3(BO3)2Cl3", "space_group": "P6_3/m", "share_of_atoms": 0.117, "formation_energy_eV_per_atom": -3.195, "structure_is_by_analogy": true}], "energy_above_that_mixture_meV_per_atom": -4}, "measured": ["Measured at an unlisted temperature: a = 4.235 Å, b = 6.622 Å, c = 8.193 Å, α = 82.08°, β = 89.24° and γ = 72.11° (Nikelski and Schleid, Zeitschrift für anorganische und allgemeine Chemie, 2003; COD 1510982). The relaxed volume is 0.3% larger. In the measured cell, the relaxed fractional coordinates put every atom within 0.02 Å of its measured place.", "Measured: volume 13.53 Å³/atom (diffraction)."], "structure": {"cell": {"a": 4.238, "b": 6.629, "c": 8.203, "alpha": 82.04, "beta": 89.29, "gamma": 72.12}, "sites": [["La", "2i", 0.2137, 0.0321, 0.2219], ["B", "2i", 0.1662, 0.3502, 0.8539], ["B", "2i", 0.4368, 0.4378, 0.1919], ["O", "2i", 0.0992, 0.4649, 0.1756], ["O", "2i", 0.1617, 0.1547, 0.9201], ["O", "2i", 0.366, 0.7626, 0.7926], ["O", "2i", 0.4773, 0.3752, 0.8199], ["Cl", "2i", 0.1479, 0.2028, 0.543]], "relaxed_in": "r²SCAN", "before_relaxation": {"source": "a measured one from the Crystallography Open Database", "space_group": "P-1", "cell": {"a": 4.235, "b": 6.622, "c": 8.193, "alpha": 82.08, "beta": 89.24, "gamma": 72.11}, "sites": [["La", "2i", 0.2152, 0.0311, 0.2226], ["B", "2i", 0.1625, 0.3509, 0.8534], ["B", "2i", 0.4369, 0.4376, 0.1923], ["O", "2i", 0.1009, 0.464, 0.1761], ["O", "2i", 0.1617, 0.1535, 0.919], ["O", "2i", 0.3652, 0.7641, 0.7928], ["O", "2i", 0.4768, 0.3751, 0.8187], ["Cl", "2i", 0.147, 0.2032, 0.5426]]}}, "notes_on_the_results": {"notes": ["Through its 7 O and 3 Cl, La shares faces with 2 La and 1 B, edges with 4 La and 2 B, and corners with 5 B. Through its 3 O and 1 Cl, B1 shares a face with 1 La, an edge with 1 La, and corners with 3 La and 2 B (B–O–B 127 to 130°). Through its 3 O, B2 shares an edge with 1 La, and corners with 2 La and 2 B (B–O–B 127 to 130°).", "The formation energy is relative to double hcp La, α-rhombohedral B, O₂ molecules and Cl₂ molecules.", "The relaxed crystal is itself among the listed phases, one from the Materials Project, and the Materials Project or the COD lists a sample in its space group.", "No moments survive from a start with parallel spins.", "The band gap is direct, at Γ. The valence bands are as high at the zone-boundary point k = (0, 0, 0.5), to within 0.01 eV. Here k is in the reciprocal axes of the conventional cell."]}, "run_times": {"relaxation_and_ground_state": ["r²SCAN single point, 2 runs (16 atoms): 5 s (48 k-points, spin-polarised) and 6 s (180 k-points) on 16 vCPUs (AMD EPYC).", "r²SCAN relaxation (16 atoms, 48 k-points, 6 steps): 9 s on 16 vCPUs (AMD EPYC).", "r²SCAN single point with band energies (16 atoms, 48 k-points, bands at 178 k-points): 11 s on 16 vCPUs (AMD EPYC).", "r²SCAN single point with band energies (16 atoms, 48 k-points, bands at 31 k-points): 16 s on 4 vCPUs (AMD EPYC).", "Together these used 9.3 vCPU-minutes."]}}